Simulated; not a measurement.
{"formula": "BaMn2As2", "space_group": "I4/mmm", "property": "relaxed structure and ground state", "method": {"name": "PBEsol", "program": "dft", "in_general": "The crystal is relaxed with density functional theory in a plane-wave PAW code, using PBEsol, a GGA functional, with spin. DFT starts from a learned potential's guess (PET-MAD or PET-OMat) where that lies near the starting structure, and from the starting structure too where the guess goes far. A few collinear magnetic orders are tried wherever a moment survives, and the relaxation keeps the starting symmetry unless such an order lowers it. All this is at 0 K, for perfectly ordered crystals, without zero-point energy, spin–orbit coupling, a Hubbard U or long-range dispersion forces."}, "structure": {"cell": {"a": 4.005, "c": 13.018}, "sites": [["Ba", "2a", 0, 0, 0], ["Mn", "4d", 0, 0.5, 0.25], ["As", "4e", 0, 0, 0.3579]], "relaxed_in": "PBEsol", "starting_structure": "a calculated one from the Materials Project", "before_relaxation": {"space_group": "I4/mmm", "cell": {"a": 4.264, "c": 13.381}, "sites": [["Ba", "2a", 0, 0, 0], ["Mn", "4d", 0, 0.5, 0.25], ["As", "4e", 0, 0, 0.3619]]}}, "values": {"volume_Å3_per_atom": 20.88, "density_g_per_cm3": 6.32, "formation_energy_eV_per_atom": -0.606, "band_gap_eV": 0.0, "magnetic_order": "antiferromagnetic", "net_spin_moment_μB_per_formula_unit": 0.0, "largest_atomic_spin_moment_μB": 3.08}, "notes_on_the_results": {"notes": ["Relaxed BaMn₂As₂: space group I4/mmm, 5 atoms in the primitive cell, 20.88 Å³ per atom, 6.32 g/cm³", "Neighbours: Ba has 8 As at 3.38 Å [BaAs₈ cube]. Mn has 4 As at 2.45 Å and 4 Mn at 2.83 Å [MnAs₄ tetrahedron]. As has 4 Mn at 2.45 Å and 4 Ba at 3.38 Å. The shortest Ba–Mn distance is 3.82 Å.", "DFT ends in this structure both from the starting structure and from a learned potential's guess.", "Formation energy: −0.606 eV per atom, from bcc Ba (space group Im-3m), α-Mn (space group I-43m, taken as ferrimagnetic, unlike the real metal) and grey As (space group R-3m).", "Magnetism: antiferromagnetic, with no net moment. Spins are opposed in all of the Mn–Mn pairs at 2.83 Å and in none at 4.00 Å. The spins form alternating (101) layers, 1.9 Å apart. The moments within atomic spheres, whose radii are about 0.4 of each atom's shortest bond and so grow with it, are Mn ±3.08 μB.", "This is the lowest state found from 22 collinear starts. On one structure close to the final one, rougher runs with fewer k-points give the states these energies in meV per Mn, by the share of Mn–Mn pairs that are opposed: this order (all at 2.83 Å and all at 6.51 Å), −235; all at 2.83 Å and none at 6.51 Å, −204; half at 2.83 Å and half at 6.51 Å, −81; half at 2.83 Å and none at 6.51 Å, −54; parallel (2.0 μB on Mn), 0. With each relaxed and with the full k-points, this state lies 116 meV per Mn below parallel spins. The list leaves out further states, from +5.9 up.", "Band gap (PBEsol): none, as the valence and conduction bands overlap, by at least 0.04 eV. The density of states at the Fermi level, averaged over about 0.1 eV, is 0.10 per eV per atom."]}, "run_times": {"this_calculation": ["PBEsol single point, 30 runs: from 5 s (5 atoms, 100 k-points, spin-polarised) to 20 s (5 atoms, 972 k-points, spin-polarised) on 4 vCPUs, summing to 4.9 min.", "PBEsol single point, 4 runs (spin-polarised): from 6 s (10 atoms, 288 k-points, light settings) to 36 s (20 atoms, 256 k-points) on 16 vCPUs (AMD EPYC), summing to 61 s.", "PBEsol relaxation, 5 runs (5 atoms, spin-polarised): from 5 s (147 k-points, 2 steps) to 34 s (400 k-points, 6 steps) on 4 vCPUs (AMD EPYC), summing to 80 s.", "PBEsol relaxation, 2 runs (spin-polarised, 6 steps): 8 s (10 atoms, 196 k-points) and 22 s (20 atoms, 98 k-points) on 16 vCPUs.", "PBEsol single point with band energies, 2 runs (5 atoms, 1,024 k-points, spin-polarised): 17 s (bands at 10 k-points) and 36 s (bands at 184 k-points) on 4 vCPUs (AMD EPYC).", "PBEsol single point with band energies (5 atoms, 1,024 k-points, bands at 626 k-points, spin-polarised): 27 s on 16 vCPUs (AMD EPYC).", "Together these used 60 vCPU-minutes."]}}